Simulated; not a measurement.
{"formula": "RhSe2", "space_group": "Pa-3", "property": "the band gap in LAK, TASK, mTASK or HLE17, semilocal stand-ins for a hybrid", "method": {"name": "a meta-GGA made for gaps, starting from the crystal as relaxed in r²SCAN", "program": "VASP 6.6.1", "settings": {"functional": "LAK"}, "run_in": "LAK", "in_general": "Each meta-GGA is self-consistent on the ground state's structure and magnetic order, without spin–orbit coupling. Against measured gaps, our mean signed errors for s–p semiconductors and for insulators over 4.5 eV were: TASK +0.1 and −0.5 eV, mTASK +0.4 and +0.5, LAK −0.2 and −2.4, HLE17 −0.3 and −1.7, and r²SCAN −0.6 and −2.5. All were low for oxides with empty d shells, and TASK averaged −0.7 in oxides and fluorides. VASP gives the levels, and our own scripts find the band edges. Any check in GPAW calls Libxc through a wrapper of our own for LAK and HLE17, and makes some of its PAW files afresh."}, "values": {"band_gap_in_LAK_in_eV": 0, "excess_of_the_least_direct_gap_over_the_band_gap_in_LAK_in_eV": null}, "structure": {"cell": {"a": 6.049}, "sites": [["Rh", "4a", 0, 0, 0], ["Se", "8c", 0.3778, 0.3778, 0.3778]], "relaxed_in": "r²SCAN", "starting_structure": "a calculated one from the Materials Project"}, "notes_on_the_results": {"notes": ["Band gap in LAK, by VASP, on the structure that r²SCAN gave: none, so it is a metal. It was run without spin, as the ground state has no moments, so a gap that needs moments, as a Mott insulator's does, would be missed.", "Band gap in r²SCAN itself, by our DFT code in the ground state: none, so it is a metal."]}, "run_times": {"this_calculation": ["VASP, LAK ground state and band-edge search (12 atoms, 5×5×5 k-mesh): 3.8 min on 16 vCPUs (AMD EPYC)."]}}